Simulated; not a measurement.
{"formula": "Bi3O4F", "space_group": "R-3m", "property": "Seebeck coefficient against doping and temperature", "of": {"carriers": "electrons"}, "method": {"name": "Boltzmann equation at a constant relaxation time, on r²SCAN's bands with spin–orbit coupling", "program": "The DFT code and BoltzTraP2 26.3.1", "known_error": "In our only tests with gaps over 1 eV in r²SCAN, on three oxides and TiCoSb, whose gaps reach 2.2 eV, it fell short of all 14 measured coefficients, typically by a third. Our checks add no k-points between the lines that a note describes, so a value can occasionally be off by several times what they show, above all where many bands cross near an edge, as in a supercell."}, "notes": ["Each mass is that of one parabolic band with as many electrons and the same conductivity or Seebeck coefficient.", "The values without an axis are for grains of all orientations side by side.", "While one sign of carrier conducts, the coefficient depends on how the relaxation time changes with energy, and not on its length. The second set of values has scattering in proportion to the density of states, which in doped crystals missed measurements by more, nearly always falling short, and sometimes had the wrong sign.", "The highest power factor is sought among the dopings of 10¹⁷ to 10²¹ per cm³ that give the coefficient the carriers' own sign, and leave the Fermi level within 0.5 eV of the gap.", "Doping only moves the Fermi level in the static crystal's bands, which is crude at 10²¹ per cm³. Phonon drag and polarons are left out, and whether the crystal can be so doped or so heated isn't calculated.", "The remaining notes are on the crystal's structure and ground state.", "With spin–orbit coupling a gap in r²SCAN is usually too narrow, so it needn't be nearer the real one than the gap without."], "caution": "The crystal's structure or ground state is in some doubt; see the notes after the results.", "values": {"net_doping_per_cm3": [1e+18, 1e+19, 1e+20, 1e+21], "seebeck_coefficient_microvolt_per_K": {"300 K": [-657, -459, -265, -95], "600 K": [-736, -537, -340, -150], "900 K": [-773, -575, -376, -181]}, "seebeck_coefficient_with_scattering_by_density_of_states_microvolt_per_K": {"300 K": [-605, -407, -216, -59], "600 K": [-694, -496, -299, -120], "900 K": [-747, -549, -352, -166]}, "seebeck_coefficient_by_axis_microvolt_per_K": {"a": {"300 K": [-656, -458, -263, -93], "600 K": [-735, -537, -339, -150], "900 K": [-776, -577, -379, -185]}, "c": {"300 K": [-659, -461, -266, -97], "600 K": [-736, -538, -340, -149], "900 K": [-770, -571, -373, -176]}}, "conductivity_over_relaxation_time_1e18_per_ohm_m_s": {"300 K": [0.037, 0.37, 3.6, 32], "600 K": [0.03, 0.3, 3.0, 27], "900 K": [0.026, 0.26, 2.5, 23]}, "conductivity_over_relaxation_time_by_axis_1e18_per_ohm_m_s": {"a": {"300 K": [0.031, 0.31, 3.1, 26], "600 K": [0.025, 0.25, 2.5, 22], "900 K": [0.021, 0.21, 2.1, 20]}, "c": {"300 K": [0.049, 0.49, 4.8, 42], "600 K": [0.041, 0.41, 4.0, 36], "900 K": [0.034, 0.34, 3.4, 31]}}, "fermi_level_above_the_conduction_band_bottom_eV": {"300 K": [-0.13, -0.07, -0.01, 0.09], "600 K": [-0.33, -0.21, -0.08, 0.06], "900 K": [-0.54, -0.36, -0.18, 0.02]}, "conductivity_mass_in_electron_masses": {"300 K": [0.76, 0.76, 0.78, 0.89], "600 K": [0.92, 0.93, 0.94, 1.0], "900 K": [1.1, 1.1, 1.1, 1.2]}, "seebeck_mass_in_electron_masses": {"300 K": [3.6, 3.6, 3.6, 3.4], "600 K": [3.3, 3.3, 3.2, 3.0], "900 K": [2.9, 2.9, 2.9, 2.7]}, "highest_power_factor_over_relaxation_time_1e10_W_per_m_K2_s": {"300 K": 34, "600 K": 62, "900 K": 76}, "doping_at_that_power_factor_per_cm3": {"300 K": 4e+20, "600 K": 7e+20, "900 K": 1e+21}, "seebeck_coefficient_at_that_power_factor_microvolt_per_K": {"300 K": -156, "600 K": -174, "900 K": -184}, "gap_of_these_bands_eV": 2.44}, "structure": {"cell": {"a": 3.927, "c": 28.247}, "sites": [["Bi", "3a", 0, 0, 0], ["Bi", "6c", 0, 0, 0.2249], ["O", "6c", 0, 0, 0.0931], ["O", "6c", 0, 0, 0.3], ["F", "3b", 0, 0, 0.5]], "relaxed_in": "r²SCAN", "starting_structure": "a calculated one from the Alexandria database"}, "ground_state": {"method": "r²SCAN", "program": "dft", "energy_above_hull_meV_per_atom": 32, "magnetic_order": "none"}, "notes_on_the_results": {"notes": ["The bands have a gap of 2.44 eV, against a gap of 2.69 eV without spin–orbit coupling.", "Within 0.3 eV of their bottom, the conduction bands have minima at a point near k = (0.34, 0, 0.87) (6 valleys) and at the zone-boundary point k = (0, 0, 1.5) (one valley, 0.01 eV higher). Here k is in the reciprocal axes of the conventional cell. Valleys with a barrier of under 15 meV between them count as one. Where two bands cross, the interpolation can make the crossing look like a valley.", "The sums count the calculated bands' states within 1.2 eV of the band edges, with BoltzTraP2's limit on the Fermi function's argument (fd._FD_XMAX) set to 60. For the second set, our script finds the mean squared velocity at each energy in bins of 0.005 meV, on up to eight randomly shifted k-meshes.", "BoltzTraP2 interpolated the bands from 1,598 k-points that symmetry leaves distinct, and misses further points near the edges by about 1 meV. The crystal's lattice planes lie up to 9.4 Å apart, so each k-point near a band edge was put on a line of 16 across the zone, at right angles to those planes. As a check, the sums were repeated with lines of half as many, and with a Fourier series that is smoother from one line to the next, each time with other random shifts. That changes the given tables of Seebeck coefficients and conductivities by 1% or less, with a coefficient's size taken as at least 86 μV/K and at most 500.", "The remaining notes are on the crystal's structure and ground state.", "Another structure of this formula, one from the Materials Project in space group P2/c, lies 18 meV per atom below the crystal.", "Without spin–orbit coupling, a wide gap in r²SCAN of an oxide of Bi is typically within about 10% of the measured edge of absorption."]}, "run_times": {"this_property": ["r²SCAN+SOC single point with band energies, 3 runs (8 atoms, 100 k-points): from 8 s (bands at 48 k-points) to 19 s (bands at 135 k-points) on 16 vCPUs (Intel Xeon), summing to 38 s.", "r²SCAN+SOC single point with band energies, 6 runs (8 atoms, 100 k-points): from 56 s to 2.7 min (both of those: bands at 225 k-points) on 4 vCPUs (Intel Xeon), summing to 11 min.", "BoltzTraP2, band interpolation and Boltzmann transport, 3 runs (8 atoms, 5 bands): from 20 s (806 irreducible k-points) to 32 s (1,598 irreducible k-points) on 4 vCPUs (AMD EPYC), summing to 80 s.", "BoltzTraP2, band interpolation and search for valleys (8 atoms, 5 bands, 251 irreducible k-points): 4 s on 4 vCPUs (Intel Xeon).", "Together these used 61 vCPU-minutes."]}}